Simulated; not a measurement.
{"material": "amorphous SiO₂/largely crystalline HfO₂ with an oxide layer of 50% Gd and 50% Ge", "family": "dipole layers between amorphous silica and largely crystalline hafnia", "design": {"dopant": "Ge", "codopant": "Gd", "share": 50}, "added_cations_1e14_per_cm2": {"Gd": 3.63, "Ge": 3.63}, "method": "Learned potentials made this structure. NEP89 quenched the two films, and PET-MAD relaxed them, and then, with every mass set to 25 u, melted the middle of the stack at 5000 K, held it at 3200 K for 4.5 ps, cooled it to 1400 K in 9 ps and then to 100 K, and relaxed it. r²SCAN in VASP at 420 eV (PAW, Γ point, dipole correction) then relaxed it for up to 12 steps, towards 0.12 eV/Å. Atoms tagged 0 stayed where the potentials put them, and those tagged 2 moved as one body. A threshold shift is the vacuum step of a blank, which is the same stack with a layer of HfO₂, less this stack's. The learned potential is poor for open 4f shells, so it melted Y in place of Gd, and only the DFT relaxation tells the two apart. There Gd is trivalent, with its 4f electrons held in the core, so their levels are left out of the gap. Our DFT code has no PAW file of Eu, Gd or Yb with 4f in the core, so VASP calculated these cells. The undoped ones are our DFT code's.", "check_against_measurements": "This method missed its check: for six elements, differences between mean shifts were 0.32 V off, where 0.25 was allowed and predicting no change gives 0.44. That supports a large change's direction, and not its size. The other quantities are unchecked. Measured with Gd alone, in other stacks: about −0.35 V from a cap of unknown dose, though +0.11 V without the gate's silicon overlayer (Caraveo-Frescas et al., Applied Physics Letters, 2012). No measured shift was compared for Ge.", "limits": "There is no silicon channel, gate metal or fixed charge, and the layer was put at the interface by hand. The potentials have no explicit long-range electrostatics. PET-MAD's energies favour large dipoles more than r²SCAN's do, so it probably exaggerates differences between layers. The slab's free faces can set its gap. The melt's height is fixed by an assumed volume for each oxide, which the added thickness mostly repeats.", "note": "This is one small glass. Its step scatters from glass to glass by 0.6 to 1.2 V, depending on the layer, so only the mean of many is a prediction. A state's shares are of its weight inside VASP's PAW spheres, and another division would give other shares.", "zero_of_the_shifts": "The blank only adds HfO₂ to HfO₂, which should shift nothing, yet its vacuum step lies 0.26 ± 0.05 V from that of the stack with no layer, for an unknown cause. So the zero of these shifts is unsure by about that much, and those from the blank were mostly more negative than the measured ones.", "threshold_shift_of_all_cells_V": {"mean": -0.28, "standard_error": 0.069, "cells": 125, "mean_from_the_stack_with_no_layer": -0.024}, "r2SCAN": {"vacuum_step_hafnia_less_silica_eV": -1.471, "slab_gap_eV": 3.666, "highest_filled_state_shares": {"O": 0.94, "Si": 0.0, "Hf": 0.06, "Ge": 0.0, "Gd": 0.0}, "lowest_empty_state_shares": {"O": 0.19, "Si": 0.0, "Hf": 0.7, "Ge": 0.08, "Gd": 0.03}, "threshold_shift_V": 0.242, "largest_force_left_eV_per_angstrom": 0.165, "dopants": {"Gd": {"effective_coordination_number": 5.04, "oxygen_bond_angstrom": 2.281, "share_of_its_oxygens_on_Si": 0.17, "share_of_its_oxygens_on_Hf": 0.67}, "Ge": {"effective_coordination_number": 4.1, "oxygen_bond_angstrom": 1.777, "share_of_its_oxygens_on_Si": 0.12, "share_of_its_oxygens_on_Hf": 0.69}}, "Si_O_Si_bridges": 46, "oxygens_on_one_Si": 4, "O_O_bonds": 0}, "structure_from_the_learned_potentials": {"cell_angstrom": [10.5, 10.5, 29.0], "elements": "O Si O O Si Si O O O O O Si O Si O Si O O Si O O O O Si Si O Si O Si O Si O O O Si Si O O Si O O O Si O Si O Si Si Si O O O Si Si O O O Si O O O O O O O Si O O O O O O O O O Hf Hf O O O O O O O O Hf O O O O O O O Hf O O O O O O Hf Hf O O O O Hf O Hf Hf O O O Hf Hf O O O O Hf O O O Hf O Hf O O O Hf Hf Hf O Hf O Hf O Hf Hf Hf Hf O O Hf O O O O O O Ge O O Ge O O Ge Gd O Ge Gd Gd Gd O O O", "tags": "1000001100100110001011011011110010101011100100010011000011100010000010102122111222221221122212122111122111111221111212211121222222222211112211111111111111111111111111", "positions_angstrom": [[8.445, 9.289, 9.521], [5.124, 1.172, 6.106], [5.323, 3.706, 8.444], [8.865, 1.651, 5.809], [7.66, 2.62, 6.328], [10.136, 1.412, 6.779], [7.885, 1.093, 12.202], [3.74, 0.628, 10.219], [8.237, 4.099, 6.075], [4.528, 6.225, 8.45], [10.444, 0.07, 12.2], [8.641, 9.618, 7.936], [7.549, 8.554, 5.084], [3.652, 1.237, 11.736], [3.118, 2.768, 11.813], [0.167, 6.698, 8.47], [8.772, 8.165, 7.234], [3.753, 8.69, 8.911], [2.911, 10.035, 9.323], [9.89, 0.076, 7.657], [9.741, 4.229, 10.037], [5.155, 1.142, 12.361], [0.75, 8.021, 7.674], [8.198, 6.594, 12.769], [1.398, 9.85, 11.935], [2.434, 0.303, 7.97], [7.294, 8.563, 10.431], [7.816, 7.414, 11.42], [2.279, 3.696, 10.776], [3.342, 4.422, 9.842], [5.025, 7.752, 8.494], [9.002, 6.321, 5.265], [6.311, 1.753, 10.135], [10.246, 2.674, 7.808], [9.472, 1.377, 11.826], [6.013, 2.256, 8.641], [9.865, 2.685, 12.63], [3.163, 4.462, 7.046], [10.296, 2.811, 9.445], [1.359, 4.852, 11.453], [6.455, 9.729, 11.167], [3.552, 1.296, 5.726], [1.809, 5.321, 6.744], [2.578, 0.322, 12.546], [9.44, 5.14, 6.294], [1.423, 5.681, 8.297], [2.34, 0.419, 6.36], [10.394, 5.393, 10.987], [8.935, 7.883, 5.625], [7.305, 10.165, 7.211], [1.685, 9.613, 10.342], [8.479, 7.79, 13.834], [4.047, 4.688, 8.438], [1.264, 8.144, 6.125], [5.156, 1.198, 7.744], [0.493, 4.634, 6.024], [6.247, 7.804, 9.498], [6.476, 0.816, 11.452], [9.533, 1.595, 10.2], [9.471, 5.82, 7.771], [0.996, 1.225, 5.954], [10.416, 8.448, 5.221], [9.578, 5.73, 12.36], [2.024, 6.709, 5.878], [6.22, 2.295, 5.616], [6.49, 9.203, 6.163], [7.465, 2.416, 7.932], [5.609, 8.139, 7.018], [10.415, 6.766, 10.07], [2.268, 9.375, 5.837], [1.362, 2.707, 9.877], [5.518, 10.246, 5.428], [4.462, 5.09, 23.866], [2.904, 3.531, 18.346], [6.947, 10.339, 22.098], [8.422, 3.339, 23.485], [1.567, 6.806, 19.635], [4.707, 7.143, 17.417], [7.139, 6.682, 18.709], [1.697, 3.336, 22.099], [4.464, 8.588, 23.862], [6.944, 3.34, 22.103], [9.669, 3.348, 21.898], [4.465, 1.589, 23.863], [1.885, 6.366, 17.817], [5.832, 5.09, 22.393], [4.422, 10.341, 21.906], [9.38, 4.956, 16.015], [3.183, 1.584, 19.934], [1.697, 6.836, 22.102], [2.022, 1.584, 23.913], [9.717, 1.591, 23.851], [8.561, 1.649, 19.396], [0.583, 5.086, 22.384], [9.664, 6.448, 18.159], [7.276, 8.59, 23.914], [2.021, 5.084, 23.914], [8.417, 5.16, 20.408], [5.716, 8.712, 20.252], [5.77, 1.653, 20.295], [8.95, 2.276, 17.17], [0.586, 8.585, 22.382], [4.418, 6.841, 21.907], [5.154, 5.073, 20.086], [5.274, 2.922, 17.766], [4.766, 1.562, 15.587], [1.625, 1.87, 18.579], [1.031, 6.849, 15.009], [8.785, 7.043, 19.915], [0.587, 1.585, 22.382], [7.277, 1.588, 23.913], [1.696, 10.222, 19.116], [2.245, 9.433, 15.356], [4.533, 3.132, 19.678], [0.796, 5.518, 16.422], [2.022, 8.587, 23.913], [3.243, 7.915, 19.776], [6.946, 6.839, 22.103], [1.699, 10.336, 22.096], [5.229, 6.526, 15.661], [9.824, 1.98, 15.442], [1.866, 4.102, 15.688], [9.715, 5.091, 23.859], [9.409, 3.562, 19.848], [9.717, 8.588, 23.854], [8.423, 6.837, 23.486], [4.417, 3.344, 21.908], [9.669, 6.84, 21.897], [7.275, 5.089, 23.916], [3.167, 3.335, 23.492], [8.423, 10.337, 23.483], [5.834, 1.588, 22.391], [9.672, 10.34, 21.897], [3.169, 10.335, 23.489], [0.278, 8.281, 20.173], [3.442, 3.195, 16.41], [0.406, 1.693, 20.309], [5.172, 6.967, 19.35], [3.169, 6.835, 23.492], [5.835, 8.589, 22.391], [3.563, 10.025, 19.868], [8.062, 4.0, 18.094], [0.648, 5.127, 20.291], [10.11, 10.358, 19.653], [3.846, 7.466, 14.53], [4.684, 4.679, 15.744], [4.661, 10.182, 18.235], [7.348, 6.605, 16.129], [8.467, 9.157, 19.543], [1.521, 8.464, 12.789], [7.872, 8.286, 15.398], [6.162, 8.742, 15.426], [9.14, 9.224, 16.039], [6.168, 2.161, 16.452], [0.076, 3.272, 18.151], [7.402, 3.052, 15.657], [2.17, 7.968, 14.362], [6.826, 0.09, 19.211], [7.316, 5.435, 13.428], [8.236, 5.63, 17.385], [0.364, 0.118, 15.753], [4.307, 9.91, 16.11], [8.798, 3.802, 14.125], [2.301, 1.408, 16.721], [10.278, 0.661, 17.77], [7.227, 0.944, 17.162]]}, "structure_after_r2SCAN": {"cell_angstrom": [10.5, 10.5, 29.0], "elements": "O Si O O Si Si O O O O O Si O Si O Si O O Si O O O O Si Si O Si O Si O Si O O O Si Si O O Si O O O Si O Si O Si Si Si O O O Si Si O O O Si O O O O O O O Si O O O O O O O O O Hf Hf O O O O O O O O Hf O O O O O O O Hf O O O O O O Hf Hf O O O O Hf O Hf Hf O O O Hf Hf O O O O Hf O O O Hf O Hf O O O Hf Hf Hf O Hf O Hf O Hf Hf Hf Hf O O Hf O O O O O O Ge O O Ge O O Ge Gd O Ge Gd Gd Gd O O O", "tags": "1000001100100110001011011011110010101011100100010011000011100010000010102122111222221221122212122111122111111221111212211121222222222211112211111111111111111111111111", "positions_angstrom": [[8.446, 9.325, 9.516], [5.124, 1.172, 6.106], [5.323, 3.706, 8.444], [8.865, 1.651, 5.809], [7.66, 2.62, 6.328], [10.136, 1.412, 6.779], [7.883, 1.198, 12.216], [3.748, 0.624, 10.215], [8.237, 4.099, 6.075], [4.528, 6.225, 8.45], [10.427, 0.122, 12.181], [8.641, 9.618, 7.936], [7.549, 8.554, 5.084], [3.643, 1.25, 11.724], [3.106, 2.779, 11.794], [0.167, 6.698, 8.47], [8.772, 8.165, 7.234], [3.753, 8.69, 8.911], [2.91, 10.035, 9.318], [9.89, 0.076, 7.657], [9.721, 4.244, 10.004], [5.143, 1.172, 12.36], [0.75, 8.021, 7.674], [8.194, 6.707, 12.74], [1.366, 9.875, 11.908], [2.434, 0.303, 7.97], [7.291, 8.615, 10.419], [7.83, 7.458, 11.367], [2.259, 3.712, 10.772], [3.326, 4.424, 9.831], [5.025, 7.752, 8.494], [9.002, 6.321, 5.265], [6.305, 1.77, 10.138], [10.246, 2.674, 7.808], [9.471, 1.428, 11.79], [6.013, 2.256, 8.641], [9.934, 2.76, 12.508], [3.163, 4.462, 7.046], [10.279, 2.818, 9.434], [1.334, 4.872, 11.44], [6.491, 9.776, 11.197], [3.552, 1.296, 5.726], [1.809, 5.321, 6.744], [2.558, 0.338, 12.522], [9.44, 5.14, 6.294], [1.423, 5.681, 8.297], [2.34, 0.419, 6.36], [10.367, 5.399, 10.966], [8.935, 7.883, 5.625], [7.305, 10.165, 7.211], [1.666, 9.639, 10.319], [8.631, 7.911, 13.733], [4.047, 4.688, 8.438], [1.264, 8.144, 6.125], [5.156, 1.198, 7.744], [0.493, 4.634, 6.024], [6.232, 7.861, 9.502], [6.479, 0.862, 11.473], [9.495, 1.598, 10.16], [9.471, 5.82, 7.771], [0.996, 1.225, 5.954], [10.416, 8.448, 5.221], [9.497, 5.719, 12.317], [2.024, 6.709, 5.878], [6.22, 2.295, 5.616], [6.49, 9.203, 6.163], [7.465, 2.416, 7.932], [5.609, 8.139, 7.018], [10.406, 6.78, 10.065], [2.268, 9.375, 5.837], [1.339, 2.719, 9.882], [5.518, 10.246, 5.428], [4.48, 5.346, 23.641], [2.912, 3.747, 18.129], [6.964, 10.594, 21.874], [8.439, 3.595, 23.26], [1.616, 7.06, 19.456], [4.797, 7.346, 17.151], [7.167, 6.932, 18.551], [1.714, 3.592, 21.875], [4.482, 8.844, 23.638], [6.961, 3.596, 21.878], [9.686, 3.603, 21.673], [4.482, 1.845, 23.638], [1.92, 6.525, 17.676], [5.849, 5.346, 22.168], [4.439, 10.597, 21.681], [9.369, 5.091, 15.882], [3.203, 1.813, 19.71], [1.714, 7.092, 21.877], [2.039, 1.84, 23.688], [9.734, 1.847, 23.627], [8.593, 1.915, 19.198], [0.6, 5.342, 22.16], [9.696, 6.646, 17.985], [7.294, 8.846, 23.689], [2.039, 5.339, 23.69], [8.442, 5.414, 20.231], [5.732, 8.94, 20.048], [5.78, 1.926, 20.097], [8.926, 2.513, 17.015], [0.604, 8.841, 22.157], [4.435, 7.097, 21.682], [5.124, 5.33, 19.826], [5.262, 3.081, 17.573], [4.752, 1.71, 15.393], [1.634, 2.106, 18.38], [1.011, 6.888, 14.964], [8.82, 7.288, 19.718], [0.604, 1.841, 22.157], [7.294, 1.844, 23.688], [1.705, 10.466, 18.911], [2.227, 9.492, 15.309], [4.531, 3.373, 19.457], [0.787, 5.559, 16.392], [2.039, 8.843, 23.688], [3.272, 8.174, 19.536], [6.963, 7.094, 21.878], [1.716, 10.592, 21.872], [5.302, 6.652, 15.386], [9.79, 2.208, 15.284], [1.869, 4.238, 15.518], [9.732, 5.347, 23.634], [9.43, 3.838, 19.649], [9.734, 8.843, 23.629], [8.44, 7.093, 23.261], [4.434, 3.6, 21.683], [9.687, 7.096, 21.672], [7.292, 5.344, 23.691], [3.185, 3.591, 23.267], [8.44, 10.593, 23.258], [5.851, 1.844, 22.166], [9.69, 10.595, 21.672], [3.186, 10.591, 23.264], [0.328, 8.53, 19.971], [3.454, 3.363, 16.207], [0.43, 1.949, 20.099], [5.193, 7.215, 19.096], [3.186, 7.091, 23.267], [5.852, 8.845, 22.166], [3.57, 10.27, 19.656], [8.055, 4.218, 17.957], [0.656, 5.381, 20.092], [10.15, 10.595, 19.455], [3.846, 7.596, 14.376], [4.693, 4.843, 15.528], [4.665, 10.395, 18.033], [7.377, 6.823, 15.995], [8.526, 9.384, 19.363], [1.464, 8.498, 12.752], [7.921, 8.47, 15.241], [6.206, 8.884, 15.116], [9.145, 9.453, 15.9], [6.152, 2.305, 16.263], [0.104, 3.561, 17.931], [7.367, 3.259, 15.517], [2.136, 8.022, 14.327], [6.841, 0.316, 19.045], [7.206, 5.67, 13.449], [8.252, 5.838, 17.22], [0.391, 0.341, 15.58], [4.348, 9.983, 15.897], [8.809, 3.921, 13.989], [2.281, 1.62, 16.53], [10.288, 0.931, 17.597], [7.255, 1.124, 16.97]]}, "run_times": ["melt and quench of 2 cells with the learned potential PET-MAD, 64 runs (166 atoms): 2,104 to 4,694 s each on 4 vCPUs (AMD EPYC, Intel Xeon).", "r²SCAN relaxation in VASP, 128 runs (166 atoms): 551 to 18,823 s each on 16 vCPUs (AMD EPYC, Intel Xeon).", "HSE06 single point in VASP, 4 runs (166 atoms): 1,430 to 2,333 s each on 16 vCPUs (AMD EPYC, Intel Xeon)."]}